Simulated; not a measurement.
{"formula": "Zr5CSb3", "space_group": "P6_3/mcm", "property": "barrier to an atom's migration", "of": {"atom": "Zr", "mechanism": "vacancy", "path": "the easiest"}, "method": {"name": "r²SCAN in a supercell, on paths from nudged elastic bands in the learned potential PET-MAD", "program": "The DFT code, with UPET 0.3.1 and ASE 3.30 for the paths", "known_error": ""}, "notes": ["The barrier is the least energy, above the lowest form of one isolated vacancy, at which the hops that were found join into an endless path. The energy to make the vacancy, its binding to other defects, and zero-point motion are left out.", "The supercell has 54 atoms and repeats every 10.3 Å, with the crystal's lattice held. The vacancy is neutral, since the crystal is a metal.", "The potential's own figures and the size corrections come from structures that the learned potential PET-MAD relaxed and DFT didn't. The potential was trained on r²SCAN.", "Only hops between Zr's own sites were tried, though in an alloy a path through another element's may be lower.", "Each energy has its own size correction, for the strain between the defect and its periodic copies, which the potential finds in a cell of 324 atoms.", "An element's sites are numbered in the order in which the structure lists them.", "The search follows a limited number of forms and hops, and can miss a lower path.", "Fixed settings of the search for hops, unless a run says otherwise: BFGS relaxes the defect's forms to 0.015 eV/Å or for 150 steps, whichever comes first. Each hop is first relaxed halfway along, in up to 5 of the roomiest ways past the atoms in between. Only hops that may bear on a barrier, and a few more, get a band, by one of those ways. Another way gets one only if its middle lies below that band's top, so a lower way can be missed. A band starts with 5 to 9 images between its ends, and has springs of 1 eV/Å² and the improved tangent. FIRE moves it to 0.3 eV/Å or for 25 steps, and then, with its top image climbing and looser limits for the others, to 0.04 eV/Å or for 80 steps. A band that passes a resting place is split there. A top image that hasn't settled is then moved on its own, by BFGS. A hop is given up if its ends relax to other places, if over 0.12 eV/Å is left on its top image, or if an atom jumps over 2.2 Å between images. In a larger cell BFGS relaxes each form and saddle to 0.01 eV/Å or for 110 steps, with a saddle kept from moving along its unstable mode, or along its band if none is found. It counts as lost there if its fastest atom's distance to one of its 4 nearest neighbours changes by over 0.3 Å. Any band still running 120 minutes into the search is stopped, and so is any relaxation at 180 minutes.", "Fixed settings of the denser bands in PET-MAD: up to 12 hops that still have no saddle, and may decide the easiest path or the barrier that was asked for, get such bands from two starts, and keep the lower. Those have 7 to 35 images between their ends, whatever number the run has set, and springs of 5 eV/Å². FIRE moves them whole for up to 250 steps, and only then do their top images climb, by BFGS. They are given up 220 minutes into the search, and in this potential the search's other two limits on time are 180 minutes longer than usual.", "Fixed settings of DFT's correction of a hop: it takes up to 10 quasi-Newton steps, which start from the potential's force constants and move no atom over 0.2 Å. They end once the next is predicted to change the energy by under 0.02 eV, or 0.06 after the last that is allowed, and that change is added. A saddle whose first forces reach 0.15 eV/Å (rms) is also tested by a step off it, if any step is left.", "The values leave out spin–orbit coupling."], "values": {"barrier_eV": 2.53, "path_crosses_the_crystal": "along c", "hops_calculated_in_DFT": [{"between": "Zr1 and Zr1", "length_Å": 2.94, "direction": "along c", "saddle_above_the_lowest_form_eV": 2.53}], "neighbours_of_the_moving_atom": {"at_the_limiting_saddle": "3 Sb at 2.72 Å and 3 Zr at 3.43 Å", "nearest_other_atom_there": "Sb at 3.76 Å", "nearest_Sb_there_had_they_not_moved": "2.56 Å", "nearest_Sb_when_it_is_on_its_lattice_site": "6 at 2.95 Å"}, "size_correction_in_the_barrier_eV": 0.01, "by_the_learned_potential_alone": {"barrier_eV": 2.18, "energies_along_the_limiting_hop_without_size_correction_eV": [0.0, 0.5, 1.62, 2.17, 1.52, 0.46, 0.01], "limiting_hop_bows_by_Å": 0.0}}, "structure": {"cell": {"a": 8.406, "c": 5.871}, "sites": [["Zr", "4d", "1/3", "2/3", 0], ["Zr", "6g", 0.2202, 0, 0.25], ["C", "2b", 0, 0, 0], ["Sb", "6g", 0.5958, 0, 0.25]], "relaxed_in": "r²SCAN", "starting_structure": "a calculated one from the Materials Project"}, "ground_state": {"method": "r²SCAN", "program": "dft", "energy_above_hull_meV_per_atom": 0, "magnetic_order": "none"}, "notes_on_the_results": {"notes": ["As the potential relaxes it, without DFT, the vacancy is lowest at Zr1. It is 2.05 eV higher at Zr2.", "On the potential's vacancy and saddle, r²SCAN found forces of 0.13 eV/Å (rms). Relaxing them in r²SCAN moved atoms by up to 0.05 Å. That took 1 step for the vacancy and 1 step for the saddle.", "Of 6 candidate hops, the potential has a finished band for 3. The search dropped 3 of the 6 beforehand, for lying over about 5 eV halfway or for sliding to another resting place. With no correction for the cell's size, it has the limiting hop's top at 2.17 eV. The lowest hops that this calculation left to the potential are one from Zr2 to Zr2, of 3.21 Å along ⟨1 −1 0⟩, with its top at 4.72 eV; one from Zr1 to Zr2, of 3.68 Å, at 4.76 eV.", "Joining hops into one network in all three directions takes 4.91 eV, by a calculation that rests partly on structures which only the potential relaxed.", "In the supercell the potential has 2.17 eV for the saddle that limits its own easiest path, and on the same structures, with no atom moved, a second potential, PET-OMat, has 2.34 eV."]}, "run_times": {"this_property": ["The learned potential PET-MAD, relaxations and nudged elastic bands for a vacancy's hops, then single points of the smaller cell in PET-OMat (53 atoms, at least 3 paths, minima and saddles relaxed again with 323 atoms): 3.5 min on 16 vCPUs (AMD EPYC).", "The learned potential PET-MAD, finite-difference Hessian to precondition DFT's steps, 2 runs (53 atoms): 48 to 54 s each on 4 vCPUs (AMD EPYC).", "r²SCAN single point, 4 runs (53 atoms, 54 k-points): 39 to 80 s each on 16 vCPUs, summing to 3.9 min.", "Together these used 2.1 vCPU-hours."]}}